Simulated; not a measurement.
{"formula": "Li3FeV(P2O7)2", "space_group": "P1", "property": "band gap", "method": {"name": "HSE06, without phonons or spin–orbit coupling", "program": "dft", "known_error": "In our tests on 44 magnetic insulators of 3d metals, HSE06 missed the measured gap, mostly an edge of absorption, by 0.7 eV on average, and was usually too wide."}, "notes": ["The least direct gap is taken within one spin.", "HSE06 can hold up moments and open a false gap in a compound that is really a metal, as many with one d electron or a mixed valence are.", "Coordinates of k are in the reciprocal axes of the conventional cell.", "The remaining notes are on the crystal's structure and ground state.", "r²SCAN+U can choose the wrong magnetic order, or give one to a crystal that really has none."], "caution": "The crystal's structure or ground state is in some doubt; see the notes after the results.", "values": {"band_gap_eV": 2.2, "gap_type": "between opposite spins", "valence_top_at": "Γ", "conduction_bottom_at": "zone-boundary point k = (0.5, −0.5, 0)", "least_direct_gap_eV": 3.32, "least_direct_gap_at": "zone-boundary point k = (0, 0.5, 0)", "sizes_of_the_largest_moments_within_atomic_spheres_μB": {"Fe": 3.42, "V": 1.56}}, "structure": {"cell": {"a": 4.939, "b": 7.006, "c": 8.183, "alpha": 90.21, "beta": 90.53, "gamma": 108.82}, "sites": [["Li", "1a", 0, 0, 0], ["Li", "1a", 0.1211, 0.4341, 0.6909], ["Li", "1a", 0.6625, 0.6811, 0.4983], ["Fe", "1a", 0.6359, 0.6136, 0.8681], ["V", "1a", 0.0488, 0.0623, 0.3496], ["P", "1a", 0.0528, 0.4189, 0.0704], ["P", "1a", 0.2349, 0.8649, 0.6727], ["P", "1a", 0.4326, 0.8156, 0.1747], ["P", "1a", 0.633, 0.2516, 0.558], ["O", "1a", 0.0408, 0.843, 0.8169], ["O", "1a", 0.0701, 0.8575, 0.5119], ["O", "1a", 0.2122, 0.4093, 0.9133], ["O", "1a", 0.2067, 0.9217, 0.1802], ["O", "1a", 0.2645, 0.5791, 0.1948], ["O", "1a", 0.3947, 0.711, 0.6675], ["O", "1a", 0.4456, 0.2434, 0.4111], ["O", "1a", 0.4669, 0.0853, 0.6888], ["O", "1a", 0.5876, 0.847, 0.0138], ["O", "1a", 0.635, 0.863, 0.3223], ["O", "1a", 0.7119, 0.4522, 0.6498], ["O", "1a", 0.7916, 0.4797, 0.0418], ["O", "1a", 0.9169, 0.2149, 0.5235], ["O", "1a", 0.9868, 0.2197, 0.1615]], "relaxed_in": "r²SCAN+U (U = 2.5 eV on Fe and 1 eV on V)", "starting_structure": "a calculated one from the Materials Project"}, "ground_state": {"method": "r²SCAN+U", "program": "dft", "energy_above_hull_meV_per_atom": 10, "band_gap_eV": 1.25, "magnetic_order": "ferromagnetic", "kind_of_order_is_decided_in_this_method": false}, "notes_on_the_results": {"notes": ["The valence top is in the minority spin, and the conduction bottom in the other.", "The remaining notes are on the crystal's structure and ground state.", "The magnetic order is undecided, since the lowest states are too close to rank with confidence."]}, "run_times": {"this_property": ["HSE06 single point with band energies (23 atoms, 32 k-points, bands at 6 k-points, spin-polarised): 3.7 min on 16 vCPUs (AMD EPYC)."]}}